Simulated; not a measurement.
{"formula": "Ba3SrSb2O9", "space_group": "P-3m1", "property": "orbital make-up of the electronic states", "method": {"name": "r²SCAN, with Löwdin's projections of the states", "program": "our DFT code", "known_error": "In our tests on 61 crystals, our DFT code and VASP agreed within 0.05 eV on a centre and 1 point on a share nine times in ten, but another choice of orbitals often changes a share by 10 to 60% of itself, and typically moves a centre by 0.1 eV, or by 0.3 for an early metal's d and 0.7 for a metal's p."}, "notes": ["Our DFT code projects the states on free atoms' orbitals, made orthogonal by Löwdin's method, and our own script averages over energy, so counts and shares are approximate.", "A shell's centre is the mean energy of the middle 80% of its filled states, over all its element's atoms, and its marks are the means around their 10% and 90% points. Its count includes its share of the bonds, so a formally empty shell has one too.", "What a shell has below the lowest energy that is counted, as in the 2s bands of N, O and F, is left out, so its count can be short.", "Energies are from the valence-band top, and states are counted down to −12 eV, or −17 for Ba 5p and Sb 5s. A shell may have gaps between its marks, so its centre is a mean and needn't be a level. Weight in a distant band can pull a mark far out, and the centre too.", "The shares of the highest filled and the lowest empty state are means over any states that are degenerate with them. Those within 0.3 eV can differ, since a flatter band nearby can outweigh that state.", "The rest of the states lies in shells that aren't named, such as most elements' outer s, or in no orbital, as between the atoms. Most metals' empty p shells aren't projected on, so their neighbours' counts and shares take in part of that weight.", "The empty d shells of Ba and Sr are projected on for the shares, and not for the counts.", "The d shells of Ba and Sr are wide enough to take in part of the neighbours' states, so their weight in the filled states can be too high.", "These states are calculated without spin–orbit coupling, which would split Ba 5p and Sb 5p.", "The remaining notes are on the crystal's structure and ground state.", "The gap in r²SCAN is typically 20 to 30% too narrow, by our tests."], "caution": "The crystal's structure or ground state is in some doubt; see the notes after the results.", "structure": {"cell": {"a": 5.961, "c": 7.471}, "sites": [["Ba", "1a", 0, 0, 0], ["Ba", "2d", "1/3", "2/3", 0.3303], ["Sr", "1b", 0, 0, 0.5], ["Sb", "2d", "1/3", "2/3", 0.8395], ["O", "3e", 0.5, 0, 0], ["O", "6i", 0.1775, 0.8225, 0.6974]], "relaxed_in": "r²SCAN", "starting_structure": "a calculated one from the Alexandria database"}, "values": {"filled_shells": {"Ba 5p": {"electrons_per_atom": 5.9, "centre_eV": -10.8, "lower_mark_eV": -11.1, "upper_mark_eV": -10.2}, "Sb 5s": {"electrons_per_atom": 0.7, "centre_eV": -7.54, "lower_mark_eV": -9.3, "upper_mark_eV": -5.3}, "Sb 5p": {"electrons_per_atom": 1.1, "centre_eV": -4.09, "lower_mark_eV": -6.7, "upper_mark_eV": -2.4}, "O 2p": {"electrons_per_atom": 5.2, "centre_eV": -1.7, "lower_mark_eV": -4.6, "upper_mark_eV": -0.4}}, "shares_within_0.3_eV_of_the_valence_band_top_percent": {"O 2p": 96, "Ba 5d": 2, "the rest": 2}, "shares_within_0.3_eV_of_the_conduction_band_bottom_percent": {"Sb 5s": 30, "O 2p": 26, "Sb 5p": 17, "Sr 4d": 1, "the rest": 25}, "shares_of_the_highest_filled_state_percent": {"O 2p": 99, "the rest": 1}, "shares_of_the_lowest_empty_state_percent": {"Sb 5s": 30, "O 2p": 23, "Sb 5p": 18, "Sr 4d": 1, "the rest": 28}}, "ground_state": {"method": "r²SCAN", "program": "our DFT code", "energy_above_hull_meV_per_atom": 24, "magnetic_order": "none"}, "notes_on_the_results": {"notes": ["The highest energy at which Ba 5p holds most of the states is −10.26 eV, and the next band begins 1.10 eV above that.", "The remaining notes are on the crystal's structure and ground state.", "The crystal lies 24 meV per atom above another structure of this formula, a measured one (COD 2104083) in space group P-1."]}, "run_times": {"this_property": ["Our DFT code, r²SCAN single point with density of states, 2 runs (15 atoms, 100 k-points, 968-point k-mesh for the density of states): 17 to 18 s each on 16 vCPUs (AMD EPYC).", "Of these, the runs added for the analysis of the shells (methods run: r²SCAN) used 4.8 vCPU-minutes.", "Of these, the runs added for the analysis of the band edges (methods run: r²SCAN) used 4.5 vCPU-minutes.", "A calculation may also rest on runs that weren't added for it."]}}